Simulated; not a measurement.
{"series": "Ions by the loss of AsH3 from MCl3(AsH3), in the gas", "what_changes": "the central atom, M", "about": "These values are gathered from the members' own records, and the series may have further members that aren't given here. A pair of members is compared in the methods that have both. The methods disagree on it if two put it in opposite orders, each by more than any stated margin, and it's otherwise too close to tell if one is within that margin. Signs are counted likewise. A percentage is null where the mean size is within the margin. Agreement between methods doesn't show that they're right.", "quantities": [{"quantity": "the threshold at 0 K of dissociative ionisation, in eV", "methods_and_checks": ["A threshold is the least energy that an electron has to bring for the parts at rest, with no barrier or resonance calculated, and a negative one means that the step gives out energy. Single points in PySCF, in a triple-zeta basis with diffuse functions (quadruple zeta for CCSD(T)), on ωB97X-D3(BJ) structures, with a shared spin–orbit shift and, unless the value is vertical, zero-point energy. A member may never have been made. Each ion has the lowest form that any start reached. Other isomers weren't searched for, and may lie lower. The check that follows covers only the members that are marked as within it. On 16 measured thresholds of dissociative ionisation (of halomethanes, three hydrides and three carbonyls), ωB97M-V is off by a mean of 0.25 eV (2.1%), which passes the limit of 3% that was set beforehand, as do its trends."], "members": [{"member": "e⁻ + ScCl3(AsH3) → ScCl3⁺ + AsH3 + 2 e⁻", "ωB97M-V": 11.7, "PBE0-D3(BJ)": 11.55, "r²SCAN-D4": 11.43, "B2GP-PLYP-D3(BJ)": 11.89, "CCSD(T)": 11.9}, {"member": "e⁻ + YCl3(AsH3) → YCl3⁺ + AsH3 + 2 e⁻", "ωB97M-V": 11.31, "PBE0-D3(BJ)": 11.16, "r²SCAN-D4": 11.03, "B2GP-PLYP-D3(BJ)": 11.48, "CCSD(T)": 11.45}, {"member": "e⁻ + LaCl3(AsH3) → LaCl3⁺ + AsH3 + 2 e⁻", "ωB97M-V": 10.68, "PBE0-D3(BJ)": 10.54, "r²SCAN-D4": 10.41, "B2GP-PLYP-D3(BJ)": 10.86, "CCSD(T)": 10.75}, {"member": "e⁻ + BCl3(AsH3) → BCl3⁺ + AsH3 + 2 e⁻", "ωB97M-V": 11.33, "PBE0-D3(BJ)": 11.29, "r²SCAN-D4": 11.07, "B2GP-PLYP-D3(BJ)": 11.4, "CCSD(T)": 11.47}, {"member": "e⁻ + AlCl3(AsH3) → AlCl3⁺ + AsH3 + 2 e⁻", "ωB97M-V": 11.99, "PBE0-D3(BJ)": 11.91, "r²SCAN-D4": 11.76, "B2GP-PLYP-D3(BJ)": 12.09, "CCSD(T)": 12.14}, {"member": "e⁻ + InCl3(AsH3) → InCl3⁺ + AsH3 + 2 e⁻", "ωB97M-V": 11.58, "PBE0-D3(BJ)": 11.44, "r²SCAN-D4": 11.36, "B2GP-PLYP-D3(BJ)": 11.69, "CCSD(T)": 11.68}], "agreement": {"margin": 0.05, "all methods": {"on_each_member's_sign": {"agree": 6, "disagree": 0}, "on_each_pair's_order": {"agree": 14, "disagree": 1}}, "PBE0-D3(BJ) against ωB97M-V": {"on_each_member's_sign": {"agree": 6, "disagree": 0}, "on_each_pair's_order": {"agree": 14, "disagree": 0, "too_close_to_tell": 1}, "mean_difference": -0.117, "mean_absolute_difference_as_percent_of_the_mean_size": 1.0, "mean_absolute_difference_in_changes_between_members_as_percent_of_their_mean_size": 9.5}, "r²SCAN-D4 against ωB97M-V": {"on_each_member's_sign": {"agree": 6, "disagree": 0}, "on_each_pair's_order": {"agree": 14, "disagree": 0, "too_close_to_tell": 1}, "mean_difference": -0.255, "mean_absolute_difference_as_percent_of_the_mean_size": 2.2, "mean_absolute_difference_in_changes_between_members_as_percent_of_their_mean_size": 5.4}, "B2GP-PLYP-D3(BJ) against ωB97M-V": {"on_each_member's_sign": {"agree": 6, "disagree": 0}, "on_each_pair's_order": {"agree": 14, "disagree": 0, "too_close_to_tell": 1}, "mean_difference": 0.137, "mean_absolute_difference_as_percent_of_the_mean_size": 1.2, "mean_absolute_difference_in_changes_between_members_as_percent_of_their_mean_size": 11.3}, "CCSD(T) against ωB97M-V": {"on_each_member's_sign": {"agree": 6, "disagree": 0}, "on_each_pair's_order": {"agree": 14, "disagree": 0, "too_close_to_tell": 1}, "mean_difference": 0.133, "mean_absolute_difference_as_percent_of_the_mean_size": 1.2, "mean_absolute_difference_in_changes_between_members_as_percent_of_their_mean_size": 10.0}}}, {"quantity": "the threshold at 0 K of dissociative attachment, with the electron on what remains, in eV", "methods_and_checks": ["A threshold is the least energy that an electron has to bring for the parts at rest, with no barrier or resonance calculated, and a negative one means that the step gives out energy. Single points in PySCF, in a triple-zeta basis with diffuse functions (quadruple zeta for CCSD(T)), on ωB97X-D3(BJ) structures, with a shared spin–orbit shift and, unless the value is vertical, zero-point energy. A member may never have been made. Each ion has the lowest form that any start reached. Other isomers weren't searched for, and may lie lower. Thresholds of attachment aren't checked against measurements."], "members": [{"member": "e⁻ + ScCl3(AsH3) → ScCl3⁻ + AsH3", "ωB97M-V": -1.16, "PBE0-D3(BJ)": -1.03, "r²SCAN-D4": -1.06, "B2GP-PLYP-D3(BJ)": -0.85, "CCSD(T)": -0.92}, {"member": "e⁻ + YCl3(AsH3) → YCl3⁻ + AsH3", "ωB97M-V": -0.74, "PBE0-D3(BJ)": -0.79, "r²SCAN-D4": -0.88, "B2GP-PLYP-D3(BJ)": -0.64, "CCSD(T)": -0.82}, {"member": "e⁻ + LaCl3(AsH3) → LaCl3⁻ + AsH3", "ωB97M-V": -0.8, "PBE0-D3(BJ)": -0.86, "r²SCAN-D4": -0.95, "B2GP-PLYP-D3(BJ)": -0.72, "CCSD(T)": -0.94}, {"member": "e⁻ + BCl3(AsH3) → BCl3⁻ + AsH3", "ωB97M-V": -0.49, "PBE0-D3(BJ)": -0.53, "r²SCAN-D4": -0.72, "B2GP-PLYP-D3(BJ)": -0.46, "CCSD(T)": -0.57}, {"member": "e⁻ + AlCl3(AsH3) → AlCl3⁻ + AsH3", "ωB97M-V": -0.64, "PBE0-D3(BJ)": -0.74, "r²SCAN-D4": -0.83, "B2GP-PLYP-D3(BJ)": -0.61, "CCSD(T)": -0.72}, {"member": "e⁻ + InCl3(AsH3) → InCl3⁻ + AsH3", "ωB97M-V": -1.86, "PBE0-D3(BJ)": -1.83, "r²SCAN-D4": -1.95, "B2GP-PLYP-D3(BJ)": -1.74, "CCSD(T)": -1.84}], "agreement": {"margin": 0.05, "all methods": {"on_each_member's_sign": {"agree": 6, "disagree": 0}, "on_each_pair's_order": {"agree": 13, "disagree": 0, "too_close_to_tell": 2}}, "PBE0-D3(BJ) against ωB97M-V": {"on_each_member's_sign": {"agree": 6, "disagree": 0}, "on_each_pair's_order": {"agree": 14, "disagree": 0, "too_close_to_tell": 1}, "mean_difference": -0.015, "mean_absolute_difference_as_percent_of_the_mean_size": 7.2, "mean_absolute_difference_in_changes_between_members_as_percent_of_their_mean_size": 16.9}, "r²SCAN-D4 against ωB97M-V": {"on_each_member's_sign": {"agree": 6, "disagree": 0}, "on_each_pair's_order": {"agree": 14, "disagree": 0, "too_close_to_tell": 1}, "mean_difference": -0.117, "mean_absolute_difference_as_percent_of_the_mean_size": 15.8, "mean_absolute_difference_in_changes_between_members_as_percent_of_their_mean_size": 23.1}, "B2GP-PLYP-D3(BJ) against ωB97M-V": {"on_each_member's_sign": {"agree": 6, "disagree": 0}, "on_each_pair's_order": {"agree": 14, "disagree": 0, "too_close_to_tell": 1}, "mean_difference": 0.112, "mean_absolute_difference_as_percent_of_the_mean_size": 11.8, "mean_absolute_difference_in_changes_between_members_as_percent_of_their_mean_size": 20.0}, "CCSD(T) against ωB97M-V": {"on_each_member's_sign": {"agree": 6, "disagree": 0}, "on_each_pair's_order": {"agree": 14, "disagree": 0, "too_close_to_tell": 1}, "mean_difference": -0.02, "mean_absolute_difference_as_percent_of_the_mean_size": 11.2, "mean_absolute_difference_in_changes_between_members_as_percent_of_their_mean_size": 26.0}}}]}